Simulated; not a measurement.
{"formula": "Cs2GdYS4", "space_group": "P-3m1", "property": "magnetic ground state among collinear orders", "method": {"name": "r²SCAN+rVV10", "program": "dft", "known_error": "On compounds whose moments are Gd's in our tests, it told rightly whether a magnet has a net moment or is an antiferromagnet in 74 of 88, and gave a net moment to 14 of the 68 antiferromagnets. Its competing phases and elements may have used any of our builds. Put on one zero, their energies agreed within 0.13 meV per atom in nine of ten, but about one magnetic run in fifty ended in another state."}, "notes": ["The moments are spins alone, and a site's is that within a sphere whose radius is about 0.4 of its atom's shortest bond.", "The gap in r²SCAN+rVV10 is typically 20 to 30% too narrow, by our tests.", "The nearest spins form triangles, whose three spins can't all be opposed. So a non-collinear order, which this search leaves out, may be lower."], "caution": "Some of these results are doubtful; see the notes after them.", "structure": {"cell": {"a": 4.082, "c": 16.02}, "sites": [["Cs", "2d", "1/3", "2/3", 0.2508], ["Gd", "1a", 0, 0, 0], ["Y", "1b", 0, 0, 0.5], ["S", "2d", "1/3", "2/3", 0.5912], ["S", "2d", "1/3", "2/3", 0.907]], "relaxed_in": "r²SCAN+rVV10", "starting_structure": "a calculated one from the Open Quantum Materials Database"}, "values": {"magnetic_order": "antiferromagnetic", "kind_of_order_is_decided_in_this_method": true, "net_moment_μB_per_formula_unit": 0.0, "site_moments_μB": {"Gd": [6.97, -6.97]}, "list_of_orders": [{"order": "spins opposed in 2/3 of the Gd–Gd pairs at 4.08 Å, 2/3 at 7.07 Å and all at 16.02 Å", "energy_meV_per_magnetic_atom": -2.0}, {"order": "the ground state's order (spins opposed in 2/3 of the Gd–Gd pairs at 4.08 Å, 2/3 at 7.07 Å and none at 16.02 Å)", "energy_meV_per_magnetic_atom": -2.0}, {"order": "spins opposed in 2/3 of the Gd–Gd pairs at 4.08 Å, 1/3 at 7.07 Å and all at 16.02 Å", "energy_meV_per_magnetic_atom": -1.9}, {"order": "spins opposed in none of the Gd–Gd pairs at 4.08 Å, none at 7.07 Å and all at 16.02 Å", "energy_meV_per_magnetic_atom": 0.0}, {"order": "parallel spins", "energy_meV_per_magnetic_atom": 0}]}, "ground_state": {"method": "r²SCAN+rVV10", "program": "dft", "energy_above_hull_meV_per_atom": 0}, "notes_on_the_results": {"notes": ["By their coarse meshes of k-points, the list's energies can be several meV off.", "Spins are opposed in 2/3 of the Gd–Gd pairs at 4.08 Å. The spins form alternating (100) layers, 3.5 Å apart.", "This is the lowest state found from five collinear starts. The list's distances and energies, per Gd, are from rougher runs with fewer k-points, on the structure relaxed from parallel spins. With the full k-points, and relaxed only where that promised a gain, this state lies 1.9 meV per Gd below parallel spins. Relaxing this order promised next to no gain, so its structure is the one to which the parallel start relaxed."]}}